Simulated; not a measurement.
{"formula": "RhSi2O(PO4)3", "space_group": "P321", "property": "electric field gradients and quadrupole couplings", "method": {"name": "r²SCAN", "program": "dft", "known_error": "In our tests on 74 crystals, 83 quadrupole couplings of various elements lay typically 10% from the measured ones, and within 25% four times in five, though small ones can be far off."}, "notes": ["The gradients are for atoms at rest. Vzz is the tensor's principal value of largest size. A coupling is the size of eQVzz/h, for the isotope's tabulated quadrupole moment Q (Stone, IAEA, INDC(NDS)-0833, 2021). A site's number counts its element's sites in the structure's order.", "The remaining notes are on the crystal's structure and ground state.", "In our tests on compounds of Rh, Ir, Pd, Pt or Au with oxygen or a halogen, the gap in r²SCAN was typically 30 to 50% narrower than HSE06's, which may itself be too wide."], "caution": "Some of these results are doubtful; see the notes after them.", "structure": {"cell": {"a": 8.124, "c": 8.752}, "sites": [["Rh", "2c", 0, 0, 0.2455], ["Si", "2d", "1/3", "2/3", 0.1343], ["Si", "2d", "1/3", "2/3", 0.4991], ["P", "3e", 0.2871, 0, 0], ["P", "3f", 0.7193, 0, 0.5], ["O", "2d", "1/3", "2/3", 0.3171], ["O", "6g", 0.0986, 0.8601, 0.3734], ["O", "6g", 0.1029, 0.2438, 0.8775], ["O", "6g", 0.1462, 0.4818, 0.0726], ["O", "6g", 0.153, 0.6755, 0.5693]], "relaxed_in": "r²SCAN", "starting_structure": "a calculated one from the Materials Project"}, "values": {"sites": {"Rh": {"Vzz_1e21_V_per_m2": 0.187, "asymmetry": 0.0}, "Si1": {"Vzz_1e21_V_per_m2": -0.85, "asymmetry": 0.0}, "Si2": {"Vzz_1e21_V_per_m2": 0.38, "asymmetry": 0.0}, "P1": {"Vzz_1e21_V_per_m2": -5.46, "asymmetry": 0.78}, "P2": {"Vzz_1e21_V_per_m2": -5.0, "asymmetry": 0.89}, "O1": {"Vzz_1e21_V_per_m2": 10.7, "asymmetry": 0.0, "Vzz_axis": "along c (towards a neighbouring Si)", "isotope": "17O", "quadrupole_coupling_size_MHz": 6.6, "highest_NQR_line_MHz": 1.98}, "O2": {"Vzz_1e21_V_per_m2": 10.4, "asymmetry": 0.56, "Vzz_axis": "at 19° to its shortest bond (to P)", "isotope": "17O", "quadrupole_coupling_size_MHz": 6.42, "highest_NQR_line_MHz": 1.83}, "O3": {"Vzz_1e21_V_per_m2": 10.6, "asymmetry": 0.64, "Vzz_axis": "at 23° to its shortest bond (to P)", "isotope": "17O", "quadrupole_coupling_size_MHz": 6.53, "highest_NQR_line_MHz": 1.83}, "O4": {"Vzz_1e21_V_per_m2": 13.4, "asymmetry": 0.05, "Vzz_axis": "along its bonds to P and Si", "isotope": "17O", "quadrupole_coupling_size_MHz": 8.3, "highest_NQR_line_MHz": 2.49}, "O5": {"Vzz_1e21_V_per_m2": 11.6, "asymmetry": 0.3, "Vzz_axis": "at 17° to its shortest bond (to P)", "isotope": "17O", "quadrupole_coupling_size_MHz": 7.2, "highest_NQR_line_MHz": 2.12}}}, "ground_state": {"method": "r²SCAN", "program": "dft", "energy_above_hull_meV_per_atom": 6, "magnetic_order": "none"}, "notes_on_the_results": {"notes": ["By Löwdin's projections, O1's p orbital along the axis of Vzz holds 1.59 electrons, and the two across it 1.83 each on average; O4's p orbital along the axis of Vzz holds 1.53 electrons, and the two across it 1.83 each on average; O5's p orbital along the axis of Vzz holds 1.52 electrons, and the two across it 1.81 each on average. These counts move charge from anions to cations, so they compare only between sites with like neighbours, and to about 0.03 electron. In our tests such counts followed large changes of a gradient, but not always those of about 10%.", "Where the asymmetry is near 1, Vzz's sign and axis say little."]}, "run_times": {"this_property": ["r²SCAN single point with electric field gradients (38 atoms, 5×5×5 k-mesh): 16 s on 16 vCPUs (AMD EPYC).", "r²SCAN single point (38 atoms, 5×5×5 k-mesh): 30 s on 16 vCPUs (AMD EPYC).", "Together these used 12 vCPU-minutes."]}}